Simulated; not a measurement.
{"step": "H2O2* → OOH* + H*", "covered_by": "(EtCp)*, 4 in the cell, or 2.3 a nm²", "abbreviations": {"EtCp": "ethylcyclopentadienyl, C7H9"}, "face": "Mo(110)", "about": "Part of a network of reactions for the thermal atomic layer deposition of Mo on itself. The slab was cut from the crystal at rev-vdW-DF2's lattice (a = 3.149 Å), and is 6.7 Å thick, with its lowest 50% of atoms held. In rev-vdW-DF2's tests of this slab with Cl, CO and an adatom, a finer k-mesh than the energies' moved an energy of adsorption by up to 0.03 eV (1.5%), a wider cell (where the site was the same) by 0.02 eV (0.8%), and more held layers by 0.02 eV (0.9%), where the percentages are of those energies' mean size. ", "method": "Plane-wave PAW DFT in our DFT code. rev-vdW-DF2 made the structures and vibrations, from starts that learned potentials proposed, and r²SCAN+rVV10, optB88-vdW and RPBE are single points on those structures. optB88-vdW is close kin to rev-vdW-DF2, so their agreement shows little. RPBE has no dispersion, so it binds large fragments too weakly, to the slab and to each other. A star marks what is adsorbed. Energies are electronic, with no zero-point energy unless they say so. PET-MAD ran with D3 dispersion. The slab is Mo100, with its lowest 50 atoms held, in a cell of 1.75 nm² by 25 Å, with a dipole correction. Its k-mesh is 2×2 shifted for structures and 3×3 for energies, which are extrapolated from a Gaussian smearing of 0.2 eV. Each energy had a search for lower electronic states. rev-vdW-DF2's also tested for a magnet, and the other methods have spin only where it found one. In a bond or a structure the slab's atoms are marked (s) and the layer's (l), and z is from the slab's highest atom under the layer alone. Atoms count as bonded within 1.22 times the sum of their covalent radii plus 0.1 Å, and hollows of different stacking aren't told apart. Wavenumbers are with the slab held still, so by the reduced mass the stretch of a bond to one of its atoms is too low, by up to about half where that atom is much the lighter. The layer is held still too, so the stretch of a heavy atom's bond to one of its light atoms can be several times too low. The layer's copies are spectators, and whatever the equation names is added to them. Every structure has that same count, which stay whole on the slab but are arranged anew, and its energy is taken against the layer alone, as its own search arranged it, which needn't be the lowest way. What is added can squeeze the spectators into the rest of a small cell, which can cost more than on a wide face at this coverage. Only a metal atom that is added, bare or in a complex, may bond to spectators, and not if one of its ligands is their like. Any other bond to one counts as another species, and so as another step. Whether such a layer would form, or last at a process's temperature, isn't tested here. Each reactant and product is at its lowest found, in a cell of its own with the whole layer.", "the_layer_alone_in_rev-vdW-DF2": {"copies_by_their_bonds": {"C to 1 Mo; C to 2 Mo (×4)": 3, "C to 1 Mo (×2); C to 2 Mo; C to 3 Mo (×2)": 1}}, "search": "The learned potential PET-MAD began 36 scans and 80 guesses with the bonds half made, tried tops in 144 further arrangements of the spectators, and refined the lowest. DFT tried 2 of its lowest paths, and a lower one may exist. Moves between sites, of the spectators too, are taken to be faster than the step.", "known_errors": ["Against 15 barriers of small molecules on Ru, Rh, Ir and NiAl, derived from measurements (three are those of functionals that match molecular beams, one of them RPBE), the mean absolute error was 0.41 eV (46% of the mean size) in rev-vdW-DF2, 0.50 (55%) in r²SCAN+rVV10, 0.35 (39%) in optB88-vdW and 0.16 (18%) in RPBE. On average rev-vdW-DF2 put the 7 from the gas 0.56 eV (77%) too low, the 5 splittings on the surface 0.29 eV (31%) too low and the 3 recombinations 0.28 eV (22%) too high. In rev-vdW-DF2, 29 differences between them of over 0.2 eV (0.87 on average) were 58% off, and 86% had the right sign. So rev-vdW-DF2 missed our pass mark (0.2 eV and 25%, with differences under 50% off and 85% right in sign). RPBE met it. Trends between faces are barely tested. No measured case had a halogen, a precursor or a large ligand, or was on Mo or a silicide.", "That check is of clean faces. Among spectators only two values were checked, water's binding among O on Ru and CO's barrier to burning among O on Rh (with 0.44 of a layer, against the measured 0.5), and the mean absolute error was 0.18 eV (20% of the mean size) in rev-vdW-DF2, 0.33 (37%) in r²SCAN+rVV10, 0.18 (21%) in optB88-vdW and 0.27 (30%) in RPBE. These are too few for a pass.", "A lower arrangement may exist. A fragment that is no step's reactant has seldom had such a start.", "Of 161 random states and tops on covered faces, a search twice as long from another seed found one lower by over 0.1 eV for 29 (18%), by 1.12 eV at most, and only a higher one for 25. It found one for 1 of the 2 that had none.", "In 14 random cases with no spin in the narrower cells, VASP's r²SCAN+rVV10 gave the saddles' heights over their two ends within 0.008 eV of this program's on average (1.0% of their mean size), and 0.04 eV at worst."], "outcome": "On the lowest proposed path DFT couldn't converge this step's saddle, so the barrier is only an estimate, which may be too high or too low. The top is no stationary point: DFT relaxed it with its reacting coordinates held where PET-MAD's path was highest, and with springs on any other bond within the adsorbate that was about to part. ", "in_rev-vdW-DF2": {"apart": {"H2O2*": "no bond to the slab", "H*": "H to 3 Mo"}, "at_the_top": {"bonds_to_the_slab_Å": {"O1–Mo(s)": [2.15]}, "own_bonds_Å": {"O1–O3": 1.51, "O3–H4": 0.99}, "bader_charge_e": -0.68, "bader_charges_e": {"O1": -0.6, "H2": 0.05, "O3": -0.61, "H4": 0.48}, "work_function_eV": {"the_layer_alone": 3.34, "with_it": 3.61}, "wavenumbers_cm-1": "1260i 111i 93 133 197 313 429 486 732 1042 1257 3246", "to_the_nearest_spectators_Å": ["O1–H(l) 2.14", "H2–H(l) 2.23", "O3–H(l) 2.39"], "structure_Å": "O1 0.00 0.00 2.02; H2 0.42 1.09 1.45; O3 0.85 -0.88 2.92; H4 1.29 -1.43 2.21; Mo(s) 0.04 -0.44 -0.08; H(l) -1.56 1.40 2.46; H(l) 2.44 1.31 2.38; H(l) -1.17 -2.12 2.63"}}, "notes": ["OOH* stayed whole only on top of the layer, so no energy or rate is taken from the products.", "Some of the clean face's values are from a cell of another width.", "The clean face's top is no saddle.", "Where a top lies below the reactants or the products, the barrier is only the rise to the higher of those."], "doubts": ["The barrier to getting through the layer from the gas has no estimate here, and may be what limits this step.", "Some of these results are doubtful; see the notes after them."], "notes_on_the_results": {"doubts": ["In rev-vdW-DF2 2 of 4 starts of H2O2* didn't stay as they were. The lowest of those became 2 OH*, 4.45 eV below the given state, which may be short-lived."]}, "run_times": ["a search for a fragment's layers with the learned potential PET-MAD (244 atoms): 8,285 s on 16 vCPUs (AMD EPYC).", "anneals by molecular dynamics, and relaxations with a learned potential, and not DFT (164 atoms): 132 s on one shared H100.", "relaxations with a learned potential, and not DFT (164 atoms): 2 s on one shared H100.", "rev-vdW-DF2 relaxation of a slab in our DFT code, 4 runs (164 atoms): 325 to 925 s each on 16 vCPUs (AMD EPYC).", "a run of our DFT code that needed more memory, 2 runs (164 to 168 atoms): 347 to 430 s each on 16 vCPUs (AMD EPYC, Intel Xeon).", "rev-vdW-DF2 single point on a slab in our DFT code, with a search for lower electronic states, 2 runs (164 to 168 atoms): 299 to 393 s each on 32 vCPUs (AMD EPYC, Intel Xeon).", "a search for a fragment's poses with the learned potential PET-MAD (104 atoms): 360 s on 16 vCPUs (AMD EPYC).", "a search for a step's saddles with the learned potential PET-MAD, 2 runs (104 to 168 atoms): 4,035 to 7,091 s each on 16 vCPUs (AMD EPYC, Intel Xeon).", "a search for a fragment's poses among spectators with the learned potential PET-MAD (168 atoms): 1,161 s on 16 vCPUs (AMD EPYC).", "rev-vdW-DF2 search for a saddle and its ends in our DFT code, with the learned potential PET-MAD choosing the steps (168 atoms): 7,256 s on 16 vCPUs (Intel Xeon).", "rev-vdW-DF2 single point on a slab in our DFT code, with a search for lower electronic states, 2 runs (164 atoms): 218 to 1,869 s each on 16 vCPUs (Intel Xeon).", "r²SCAN+rVV10 single point on a slab in our DFT code, with a search for lower electronic states, 2 runs (164 to 168 atoms): 362 to 633 s each on 16 vCPUs (AMD EPYC, Intel Xeon).", "optB88-vdW single point on a slab in our DFT code, with a search for lower electronic states, 2 runs (164 to 168 atoms): 106 to 138 s each on 16 vCPUs (AMD EPYC).", "RPBE single point on a slab in our DFT code, with a search for lower electronic states, 2 runs (164 to 168 atoms): 113 to 348 s each on 16 vCPUs (AMD EPYC, Intel Xeon).", "rev-vdW-DF2 force constants of an adsorbate by finite differences in our DFT code (168 atoms): 3,144 s on 16 vCPUs (Intel Xeon)."]}